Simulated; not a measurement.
{"formula": "Al2SiO5", "space_group": "Pnma", "property": "lattice thermal conductivity", "of": {"temperature_K": 300}, "method": {"name": "the phonons' Boltzmann equation with three-phonon, four-phonon and isotope scattering, and wave-like tunnelling between branches, on forces from r²SCAN", "program": "The DFT code, phono3py 4.13 and FourPhonon 1.3, with our own scripts for the force constants", "known_error": "In our test of r²SCAN near 300 K on 44 crystals that are bonded in three dimensions, it lay typically 13% above single crystals' measured values and 50% above polycrystals', and one in ten was off by a factor of 2."}, "notes": ["The crystal is taken as perfectly ordered, and any mixing of its elements on one kind of site, as in a solid solution, would usually lower the conductivity, and greatly if their masses differ widely.", "The conductivity is a mean over directions, for the perfect lattice as it is at 0 K, whether or not that survives to this temperature.", "The force constants were fitted to the forces in 46 randomly displaced supercells, with Born charges found by perturbation theory with r²SCAN.", "The strongest bonds set the cubic forces' share, which says little of a loosely held atom.", "The carriers' medians are weighted by the heat that each mode carries, and that of the free path needn't be the product of the other two. These medians follow whichever modes still carry the heat, so more scattering can raise them.", "The carriers' speed along a direction is only its part that way, and the figures that name no direction are of the mean.", "Branches are counted from the lowest at each wavevector.", "The phonons' mesh has 175 wavevectors, and a listed mode's share of the heat is that of all its equivalent wavevectors together. The modes nearest Γ also stand for the longer waves that the mesh misses, so their shares, and those of the lowest frequencies, depend on the mesh.", "Tunnelling between branches is in the conductivity, and is left out of the shares of the heat and of the medians. Tunnelling isn't calculated again for any figure in grains, with one isotope or without four-phonon scattering.", "The grains' walls are taken to scatter every phonon.", "Wavevectors q are in the reciprocal axes of the conventional cell.", "The remaining notes are on the crystal's structure and ground state.", "The gap in r²SCAN is typically 20 to 30% too narrow, by our tests."], "structure": {"cell": {"a": 7.68, "b": 5.767, "c": 7.499}, "sites": [["Al", "4a", 0, 0, 0], ["Al", "4c", 0.1549, 0.25, 0.3575], ["Si", "4c", 0.3403, 0.25, 0.8464], ["O", "4c", 0.0017, 0.25, 0.5231], ["O", "4c", 0.0665, 0.25, 0.1431], ["O", "4c", 0.4091, 0.25, 0.6399], ["O", "8d", 0.2227, 0.0143, 0.8742]], "relaxed_in": "r²SCAN", "starting_structure": "a measured one from the Crystallography Open Database"}, "values": {"conductivity_W_per_m_K": 19, "conductivity_by_axis_W_per_m_K": {"a": 14, "b": 30, "c": 13}, "isotopically_pure_conductivity_W_per_m_K": 19, "conductivity_in_100_nm_grains_W_per_m_K": 11, "lattice_thermal_diffusivity_mm2_per_s": 7.8, "isochoric_heat_capacity_MJ_per_m3_K": 2.46, "heat_carriers": {"median_free_path_nm": 55, "median_speed_km_per_s": 4.6, "median_lifetime_ps": 11, "percent_of_heat_capacity_that_carries_half_the_heat": 1.1}, "heat_carriers_along_the_best_direction": {"median_speed_km_per_s": 3.8, "median_lifetime_ps": 9.3, "percent_of_heat_capacity_that_carries_half_the_heat": 1.0}, "heat_carriers_along_the_worst_direction": {"median_speed_km_per_s": 3.0, "median_lifetime_ps": 14, "percent_of_heat_capacity_that_carries_half_the_heat": 0.42}, "frequency_below_which_heat_is_carried_cm-1": {"50%": 109, "90%": 331}, "percent_of_heat_by_frequency_cm-1": {"0 to 50": 12, "50 to 100": 31, "100 to 150": 24, "150 to 200": 9, "200 to 250": 7, "250 to 300": 6, "300 to 350": 4, "350 to 400": 3, "400 to 450": 2, "over 450": 4}, "percent_of_heat_by_branch": {"1": 22, "2": 23, "3": 14, "4": 6, "5": 2, "6": 1, "7 to 96": 32}, "modes_that_carry_the_most_heat": [{"branch": 2, "at": "q = (1/5, 0, 0)", "equivalent_wavevectors": 2, "frequency_cm-1": 53, "speed_km_per_s": 6.0, "lifetime_ps": 78, "percent_of_heat": 4.0}, {"branch": 2, "at": "q = (0, 1/7, 0)", "equivalent_wavevectors": 2, "frequency_cm-1": 50, "speed_km_per_s": 6.0, "lifetime_ps": 79, "percent_of_heat": 3.8}, {"branch": 3, "at": "q = (0, 1/7, 0)", "equivalent_wavevectors": 2, "frequency_cm-1": 91, "speed_km_per_s": 11, "lifetime_ps": 24, "percent_of_heat": 3.5}, {"branch": 1, "at": "q = (0, 1/7, 0)", "equivalent_wavevectors": 2, "frequency_cm-1": 40, "speed_km_per_s": 4.8, "lifetime_ps": 100, "percent_of_heat": 3.1}, {"branch": 1, "at": "q = (0, 0, 1/5)", "equivalent_wavevectors": 2, "frequency_cm-1": 43, "speed_km_per_s": 4.7, "lifetime_ps": 84, "percent_of_heat": 2.8}, {"branch": 2, "at": "q = (1/5, 0, 1/5)", "equivalent_wavevectors": 4, "frequency_cm-1": 67, "speed_km_per_s": 5.3, "lifetime_ps": 40, "percent_of_heat": 2.8}, {"branch": 2, "at": "q = (0, 1/7, 1/5)", "equivalent_wavevectors": 4, "frequency_cm-1": 74, "speed_km_per_s": 5.6, "lifetime_ps": 35, "percent_of_heat": 2.6}, {"branch": 1, "at": "q = (1/5, 1/7, 1/5)", "equivalent_wavevectors": 8, "frequency_cm-1": 71, "speed_km_per_s": 4.7, "lifetime_ps": 23, "percent_of_heat": 2.2}], "heat_capacity_weighted_anharmonic_linewidth_percent_of_frequency": 0.84, "cubic_forces_at_classical_thermal_displacements_percent_of_harmonic": 12, "four_phonon_percent_of_heat_carrying_phonons_scattering": 8, "tunnelling_percent_of_conductivity": 4}, "measured": ["Measured: thermal conductivity 9.1 W/(m K) (sillimanite, 293 K).", "Measured: thermal conductivity 9.11 W/(m K) (sillimanite, 298 K).", "Measured: thermal conductivity 9.09 W/(m K) (sillimanite, polycrystal, 298 K).", "Measured: thermal conductivity 9.092 W/(m K) (sillimanite, 298 K).", "Measured: thermal conductivity 9.08 W/(m K) (sillimanite, 298 K, natural).", "Measured: thermal conductivity 10.8 W/(m K) (polycrystal, 97% dense, 308 K, steady-state)."], "ground_state": {"method": "r²SCAN", "program": "dft", "energy_above_hull_meV_per_atom": 0, "magnetic_order": "none"}, "notes_on_the_results": {"notes": ["The conductivity would be 10% higher without four-phonon scattering, and 1% lower in the relaxation-time approximation.", "Our own correction for the longest sound waves, which phono3py's mesh samples poorly, gives 15% of the conductivity.", "A separate calculation of its harmonic spectrum, by frozen waves, found no imaginary mode at its own wavevectors."]}, "run_times": {"this_property": ["Drawing of randomly displaced supercells: 3 s on 4 vCPUs (Intel Xeon).", "r²SCAN single point, 50 runs: from 7 s (96 atoms, 4 k-points) to 33 s (160 atoms, 2×2×2 k-mesh) on 16 vCPUs, summing to 12 min.", "r²SCAN DFPT permittivity and Born charges with their ground state (32 atoms, 36 k-points, 36-point k-mesh for the density and further k-points of its own for the field's response): 14 s on 16 vCPUs (AMD EPYC).", "phono3py and FourPhonon, phonon Boltzmann transport with three-phonon scattering and randomly sampled four-phonon processes, after a fit of force constants to given forces (32 atoms, 175 three-phonon q-points): 6.2 min on 16 vCPUs (AMD EPYC).", "Together these used 5.0 vCPU-hours."]}}